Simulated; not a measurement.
{"film": "amorphous In–Si–Zn oxide (In:Si:Zn = 3:1:2)", "defect": "an oxygen vacancy", "series": "Oxygen vacancies in amorphous In–Si–Zn oxide (In:Si:Zn = 3:1:2), from site to site", "method": "Plane-wave PAW DFT in our DFT code, at the one k-point (¼, ¼, ¼) and at the film's own fixed lattice. r²SCAN found the structures, with the middle of a smooth cutoff at 330 eV in the searches and then at 540 eV. HSE06, DD-PBE0 and HISS are single points at those structures, at 510 eV. DD-PBE0 has 1/ε∞ = 0.282 of exact exchange, by the film's calculated ε∞, and HISS is a double range-separated hybrid. An even number of electrons was relaxed without spin, and then tested for a lower magnetic state in r²SCAN, but in the hybrids only at saddles with a narrow gap. \"HSE06, relaxed\" is no single point, but has each structure converged again in HSE06. At each charge DFT relaxed starting structures about the site, and for a full shell that stayed there a learned potential proposed more. The lowest form at the site was taken, which needn't be the lowest in the cell. Where hops were searched, it then settled, step by step, into any lower minimum that it reaches with its electrons kept, either over less than 0.2 eV or, if that minimum is no hop away, by a way no higher than its lowest hop. Values are for the settled form unless they say otherwise. A vacancy lies at that O site of the perfect film which is left over when all O are matched to those by the least movement, so it can move while trapped electrons stay on some of the same metals. An ionised one often settles at another site, and its main level then includes that move. Annealing, which wasn't done, would let an ionised one find lower sites and the glass close up further about it, and so raise its levels. Where no other start held two electrons, some moved metals or an O by 1 to 3 Å to make room for them, and how fast such a form arises is unknown. A formation energy has the Fermi level at the conduction edge, counts O from ½O₂ and H from ½H₂ at rest, and has Kumagai and Oba's correction for a charge's images. A level (q/q′) is the Fermi level at which those charges tie. Levels are counted from the same method's conduction edge in the perfect cell, with its atoms at rest, so a negative one is in the gap and a positive one in the band. That edge is at Γ, from a 2×2×2 mesh. Electrons that spread over more than a quarter of the atoms are the band's, and give no value. Atoms' shares and charges, lengths and harmonic wavenumbers are r²SCAN's. A free energy adds the ideal gas and three modes for each atom that comes or goes, and no other change in the film's vibrations or edges. To see whether the glass itself had relaxed, each full shell's form was undone, with any missing O put back in the best of up to 25 holes. A form one hop away wasn't, and may include such a gain. It's the end of one of the lowest few hops, and others may end lower. A metal counts as bonded to O and to H within 2.65 and 2.45 Å for In, 2.15 and 1.95 Å for Si and 2.5 and 2.25 Å for Zn. A bond to O is broken or made if it passes that by 0.15 Å on both sides. Coordinates are in Å from the O, the vacant site, the H or the middle of two H.", "film's_making": "The film is modelled by 6 cubic and periodic cells of 145 atoms, with no surface and no hydrogen of their own. They're fully oxidised (In at +3, Si at +4, Zn at +2), so no cation dopes them, and they have no carriers. A learned potential cooled each from a melt, at 30 K/ps from 1,900 to 700 K, at no pressure. Its cations began mixed at random, and cells so small can't show whether they would separate. r²SCAN relaxed the cells to zero pressure, though a cube keeps a shear stress, mostly of 1 to 2 GPa, and aged them: it put a vacancy (neutral, and +2) or a proton at each O, or a hydride beside each metal atom, relaxed, undid that and relaxed again, and kept forms that were over 0.04 eV lower with no O–O or metal–metal bond. A wider search can still find lower ones. A sputtered or ALD film isn't made so, and its structure may differ.", "known_errors": "A random sample of defects was repeated, across some tens of amorphous oxides of In or Sn with various other cations. At the same structures, 34 r²SCAN levels differed in VASP by 0.03 eV, and 70 formation energies by 0.05 (root mean squares; 2 and 4% of the gap). From each method's conduction edge, 136 levels lay on average 0.53 eV higher in r²SCAN than in the RPA with G₀W₀'s edge, and 0.38 higher in HSE06 (20 and 14% of G₀W₀'s gap). DD-PBE0's and HISS's differed from the RPA's by 2 and 4% of it (root mean squares), though their gaps are 19 and 23% wider. None of those was a one-electron level, or that of a hydroxyl's own search. The following tests are of the same methods in amorphous In–Ga–Zn oxides, and not in this film. At 34 sites r²SCAN's search was repeated with twice the effort and another seed. Of their 60 forms, 49 kept their energy within 0.05 eV. Seven came out lower, by up to 0.4 eV (about 30% of r²SCAN's gap), and four higher, by up to 0.75. Forms in five compositions were relaxed again in cells eight times as large, in r²SCAN at the lower cutoff and with no new search. Some bare vacancies then gave their electrons to the band, and fell by 0.4 to 1.5 eV (30% of r²SCAN's gap or more), so the small cell can hold forms that a film wouldn't. They were all three neutral ones whose filled level lay within 0.3 eV of the conduction edge, three of 13 from there to 0.7, and seven of nine at +1 within 0.6, but none of 13 deeper forms. With electrons kept at the defect, 39 levels moved by 0.05 eV (root mean square; 4% of that gap), and 81 formation energies by 0.06, but 20 others, in which more than five atoms move over 0.5 Å, by 0.18 (15%). Where the ionised vacancy barely stays at its site, how far it settles depends on the search. ", "lab_check": "Nothing that this method gives for defects in this film has been checked against measurements. Against six measured amorphous oxides with Sn or Mg, HSE06's gaps were on average 31% too narrow, and HISS's and DD-PBE0's 12 and 15% off (root mean squares). What follows is of the same method in oxides of In, Ga and Zn alone. We found no measured thermodynamic level or formation energy of this defect in an amorphous film, so those and their trends with composition are unchecked. In crystalline ZnO, each method makes the vacancy deep, with no stable +1 charge, as is observed. Its filled level's depth there was 32% (1.0 eV) less than its absorption peak's energy in HSE06, which misses our bar of 0.8 eV, and 9 to 11% less in DD-PBE0 and HISS. With no bar set, 53 neutral vacancies' filled levels in amorphous InGaZnO₄ were compared with the mean optical depths of states in two sorts of transistor, which were put down to vacancies only by comparison with DFT. On average HSE06's were 17 and 31% too shallow, DD-PBE0's 36 and 13% too deep, and HISS's within 15%. HSE06's gap of amorphous InGaZnO₄ is 21% under measured ones, and DD-PBE0's and HISS's are 8 to 9% over.", "cell": {"atoms": "In30 Si10 Zn20 O85", "side_Å": 12.24, "film's_density_g/cm³": 5.81}, "site": "cell 3, site 84 (In2Zn), an O that was chosen at random, apart from its cell's others", "that_O_in_the_perfect_film": {"its_metals_(and_how_many_O_each_has)": "Zn at 1.93 Å (5 O), In at 2.09 Å (6 O), In at 2.21 Å (5 O)", "Bader_charge_e": -1.3, "electron's_potential_energy_over_the_mean_at_O_eV": 0.85, "atoms_within_3.5_Å_xyz": "O 0.00 0.00 0.00; Zn 1.45 1.14 -0.59; In -0.83 -1.90 -0.31; In 1.01 -0.47 1.91; O -0.22 1.25 2.42; O 0.00 -2.33 1.66; O 2.42 0.95 1.24; O -2.63 -1.08 0.55; Zn -1.37 2.25 -1.24; In -2.32 0.83 1.80; O 2.69 -0.08 -1.55; O 0.69 2.81 -1.35; Zn -3.03 -0.12 -1.11; O 0.57 -2.75 -1.69; O -2.00 -1.51 -2.22; O -2.92 1.63 -0.15"}, "cell's_gap_eV": {"r²SCAN": 1.43, "HSE06": 2.52, "DD-PBE0": 3.53, "HISS": 3.43, "HSE06, relaxed": 2.62}, "calculated_static_permittivity_in_the_correction": 13.3, "charges": [{"charge": "+2", "starting_structures": "27, of which 2 went to another place or bonding", "film's_change": {"furthest_move": "O by 1.22 Å", "move_over_0.5_Å": "1 O", "bonds_broken": "1 In–O and 1 Zn–O", "bonds_made": "1 In–O and 2 Zn–O"}, "atoms_within_3.5_Å_xyz": "O -0.16 0.99 1.24; Zn 1.41 1.40 -0.26; In -1.01 -2.07 -0.35; In 1.38 -0.72 1.99; O 0.02 -2.23 1.51; O -2.59 -0.92 0.39; O 2.46 0.00 -1.28; O 2.49 0.93 1.35; In -2.35 0.83 1.70; O 0.53 -2.66 -1.64; O 0.67 2.85 -1.29; Zn -1.57 2.52 -1.24; Zn -2.99 0.09 -1.25; Zn -0.33 2.95 1.61; O -1.99 -1.55 -2.29", "formation_energy_eV": {"r²SCAN": 2.83, "HSE06": 3.02, "DD-PBE0": 3.93, "HISS": 4.09, "HSE06, relaxed": 3.1}, "of_which_the_images'_correction_in_r²SCAN_eV": 0.45, "a_lower_form_one_hop_away": {"hop": "the vacancy moves", "barrier_in_r²SCAN_eV": 0.32, "formation_energy_eV": {"r²SCAN": 2.28, "HSE06": 2.55, "DD-PBE0": 3.47, "HISS": 3.65, "HSE06, relaxed": 2.65}}}, {"charge": "+1", "starting_structures": "4, of which 4 gave electrons to the conduction band", "no_form": "r²SCAN found none here, and the hybrids weren't tried."}, {"charge": "0", "starting_structures": "38, of which 21 gave electrons to the conduction band", "trapped_electrons": {"of_the_highest_filled_level": "In with 4 O has 22% (and gains 0.73 e), Zn with 3 O has 17% (and gains 0.36 e)", "closest_of_those_metals": "In–Zn at 2.82 Å, against 3.80 in the perfect film"}, "film's_change": {"furthest_move": "In by 0.72 Å", "move_over_0.5_Å": "1 In", "bonds_broken": "2 In–O", "bonds_made": "1 In–O and 1 Zn–O"}, "atoms_within_3.5_Å_xyz": "In -0.49 -1.26 -0.41; Zn 1.22 0.97 -0.57; O -0.16 1.10 2.18; In 1.36 -0.65 2.06; O -2.50 -0.81 0.50; O 0.01 -2.19 1.58; O 2.44 0.91 1.14; O 2.59 -0.07 -1.57; O 0.68 2.74 -1.32; Zn -1.51 2.46 -1.20; In -2.38 0.88 1.88; Zn -2.96 0.11 -1.17; O 0.57 -2.74 -1.62; O -1.92 -1.51 -2.24", "trapped_electrons'_Kohn–Sham_level_eV": {"r²SCAN": -0.66, "HSE06": -1.2, "DD-PBE0": -2.07, "HISS": -1.66, "HSE06, relaxed": -1.28}, "formation_energy_eV": {"r²SCAN": 3.48, "HSE06": 3.3, "DD-PBE0": 3.39, "HISS": 3.81, "HSE06, relaxed": 3.31}}], "level_(+2/0)_from_the_conduction_edge_eV": {"r²SCAN": 0.33, "HSE06": 0.14, "DD-PBE0": -0.27, "HISS": -0.14, "HSE06, relaxed": 0.1}, "that_level_with_the_lower_forms_one_hop_away_eV": {"r²SCAN": 0.6, "HSE06": 0.37, "DD-PBE0": -0.04, "HISS": 0.08, "HSE06, relaxed": 0.33}, "stable_charge_at_the_conduction_edge,_before_any_hop": {"r²SCAN": "+2", "HSE06": "+2", "DD-PBE0": "0", "HISS": "0", "HSE06, relaxed": "+2"}, "those_methods_agree_on_it": false, "notes": ["At charge 0, r²SCAN's search found a way under 0.2 eV high on which it gives electrons to the conduction band.", "In HISS, the other charge is the stable one after that hop."], "note_on_the_runs": "A run of rough relaxations has up to four, with the time of all and the steps of the longest.", "run_times": ["rough r²SCAN relaxations of a search, in our DFT code, 24 runs (144 to 145 atoms): 93 to 1,616 s each on 4 vCPUs (AMD EPYC, Intel Xeon).", "relaxations with a learned potential, and not DFT, 2 runs (144 atoms): 7 s each on one shared H100.", "r²SCAN relaxation and single point, in our DFT code, 3 runs (144 to 145 atoms): 180 to 262 s each on 8 vCPUs (AMD EPYC, Intel Xeon).", "single points in HSE06, DD-PBE0, HISS, with the search for lower states, in our DFT code, 3 runs (144 to 145 atoms): 46 to 56 s each on one H100.", "HSE06 relaxation and single point, in our DFT code, 3 runs (144 to 145 atoms): 20 to 33 s each on one H100.", "the molecule O₂ in each method, in our DFT code (2 atoms): 42 s on one H200.", "r²SCAN force constants by finite differences, in our DFT code (145 atoms): 141 s on 8 vCPUs (AMD EPYC).", "single points in r²SCAN, HSE06, DD-PBE0, HISS, with the search for lower states, in our DFT code (145 atoms): 94 s on one H100.", "single points in HSE06, with the search for lower states, in our DFT code (145 atoms): 30 s on one H100."]}